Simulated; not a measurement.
{"formula": "Na3Cr2ZrTe6", "space_group": "C2/m", "property": "relaxed structure and formation energy", "method": {"name": "r²SCAN+rVV10", "program": "dft"}, "notes": ["A learned potential took the relaxation's first steps, and DFT finished it. No distortion of lower symmetry was looked for, except any that an order of spins or orbitals brings, so the crystal may be unstable against one.", "The values with spin–orbit coupling rest on a further run, with no atom moved and the spins started along c. All the others leave it out.", "The hull is built from a list of measured and predicted phases of these elements, in the same method. Most of those were relaxed by a learned potential and then loosely by DFT, which in a few left the potential's cell as it was.", "In our tests the cohesive energies of 22 transition metals missed by 0.4 eV per atom on average, and a compound carries its elements' errors in proportion.", "The states at the Fermi level are averaged over about 0.1 eV.", "A label such as Na1 counts that element's sites, in the structure's order.", "Our list of phases has no other structure of this formula, so none was compared.", "r²SCAN+rVV10 can give a metal moments that are too large, or that the real one lacks, and can choose the wrong order.", "r²SCAN puts the magnetic metals Cr, Fe and Co too low in energy beside many of their compounds, so this crystal's energy above the hull may be too high."], "values": {"formation_energy_eV_per_atom": -0.846, "energy_above_hull_meV_per_atom": 36, "cohesive_energy_eV_per_atom": 3.5, "band_gap_eV": 0.0, "states_at_fermi_level_per_eV_per_atom": 0.45, "unenhanced_sommerfeld_coefficient_mJ_per_K2_per_mol_of_atoms": 1.06, "density_g_per_cm3": 5.25, "volume_Å3_per_atom": 27.15, "magnetic_order": "ferromagnetic", "kind_of_order_is_decided_in_this_method": true, "net_moment_μB_per_formula_unit": 7.0, "formation_energy_with_spin_orbit_eV_per_atom": -0.839, "band_gap_with_spin_orbit_eV": 0.0, "states_at_fermi_level_with_spin_orbit_per_eV_per_atom": 0.45, "dimensions_of_bonding": 3, "is_polar": false, "nearest_neighbours_Å": {"Cr–Te": 2.82, "Zr–Te": 2.91, "Na–Te": 3.13}, "neighbours": {"Na1": "6 Te (2 at 3.13 and 4 at 3.21 Å) [NaTe₆ octahedron, angles 80 to 100°]", "Na2": "6 Te (2 at 3.15, 2 at 3.18 and 2 at 3.21 Å) [NaTe₆ octahedron, angles 79 to 101°]", "Cr": "6 Te (2 at 2.82 and 4 at 2.83 Å) [CrTe₆ octahedron, angles 86 to 92°]", "Zr": "6 Te (4 at 2.91 and 2 at 2.92 Å) [ZrTe₆ octahedron, angles 86 to 94°]", "Te1": "2 Cr at 2.83 Å, 1 Zr at 2.92 Å and 3 Na (1 at 3.13 and 2 at 3.18 Å)", "Te2": "2 Cr at 2.82 and 2.83 Å, 1 Zr at 2.91 Å and 3 Na (1 at 3.15 and 2 at 3.21 Å)"}, "lowest_mixture_of_other_formulas": [{"formula": "NaCrTe2", "space_group": "P-3m1", "share_of_atoms": 0.556, "formation_energy_eV_per_atom": -0.754, "structure_is_from": "OQMD"}, {"formula": "Na2ZrTe3", "space_group": "C2/m", "share_of_atoms": 0.333, "formation_energy_eV_per_atom": -1.127, "structure_is_by_analogy": true}, {"formula": "ZrTe2", "space_group": "P-3m1", "share_of_atoms": 0.083, "formation_energy_eV_per_atom": -1.057, "structure_is_from": "the Materials Project"}, {"formula": "Cr", "share_of_atoms": 0.028}], "energy_above_that_mixture_meV_per_atom": 36}, "structure": {"cell": {"a": 7.146, "b": 12.367, "c": 7.753, "beta": 108.02}, "sites": [["Na", "2a", 0, 0, 0], ["Na", "4g", 0, 0.3368, 0], ["Cr", "4h", 0, 0.1671, 0.5], ["Zr", "2d", 0, 0.5, 0.5], ["Te", "4i", 0.2276, 0, 0.7132], ["Te", "8j", 0.2427, 0.3284, 0.7139]], "relaxed_in": "r²SCAN+rVV10", "before_relaxation": {"source": "a calculated one from the Alexandria database", "space_group": "C2/m", "cell": {"a": 7.168, "b": 12.411, "c": 7.886, "beta": 107.7}, "sites": [["Na", "2a", 0, 0, 0], ["Na", "4g", 0, 0.3374, 0], ["Cr", "4h", 0, 0.1672, 0.5], ["Zr", "2d", 0, 0.5, 0.5], ["Te", "4i", 0.2241, 0, 0.7088], ["Te", "8j", 0.2427, 0.3274, 0.7093]]}}, "notes_on_the_results": {"notes": ["Through its 6 Te, each Na shares edges with 6 Na, 4 Cr and 2 Zr, and corners with 4 Cr and 2 Zr. Through its 6 Te, Cr shares edges with 6 Na, 3 Cr and 3 Zr, and corners with 6 Na. Through its 6 Te, Zr shares edges with 6 Na and 6 Cr, and corners with 6 Na.", "The formation energy is relative to bcc Na, antiferromagnetic bcc Cr, ω-Zr (lower in r²SCAN+rVV10 than its usual form) and trigonal Te.", "Its Fermi level lies about 0.2 eV above a gap of about 0.4 eV, with 1 electron between them for every 12 atoms."], "on_the_method": {"known_error": "On compounds with a large volume per atom in our tests, it missed measured formation enthalpies by 0.06 eV per atom and volumes by 1.7% on average. Its competing phases and elements may have used any of our builds. Put on one zero, their energies agreed within 0.13 meV per atom in nine of ten, but about one magnetic run in fifty ended in another state."}}, "run_times": {"relaxation_and_ground_state": ["The learned potential PET-OMat, first guess at the structure, which DFT may not use (12 atoms): 9 s on 4 vCPUs (AMD EPYC).", "r²SCAN+rVV10 single point (12 atoms, 30 k-points, spin-polarised): 22 s on 4 vCPUs (Intel Xeon).", "r²SCAN+rVV10 single point, 19 runs (spin-polarised): from 6 s (12 atoms, 96 k-points, light settings) to 3.1 min (48 atoms, 84 k-points) on 16 vCPUs, summing to 11 min.", "r²SCAN+rVV10 relaxation (12 atoms, 135 k-points, spin-polarised, 5 steps): 30 s on 16 vCPUs (Intel Xeon).", "r²SCAN+rVV10 single point with band energies, 2 runs (12 atoms, 336 k-points, spin-polarised): 33 s (bands at 215 k-points) and 52 s (bands at 45 k-points) on 16 vCPUs.", "r²SCAN+rVV10 single point with density of states (12 atoms, 63 k-points, 504-point k-mesh for the density of states, spin-polarised): 41 s on 16 vCPUs (Intel Xeon).", "r²SCAN+rVV10+SOC single point with density of states (12 atoms, 63 k-points, 504-point k-mesh for the density of states): 88 s on 16 vCPUs (Intel Xeon).", "Together these used 4.1 vCPU-hours."]}}